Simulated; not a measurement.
{"formula": "RbYS4", "space_group": "P4/nbm", "property": "lattice thermal conductivity", "of": {"temperature_K": 600}, "method": {"name": "the phonons' Boltzmann equation with three-phonon, four-phonon and isotope scattering, and wave-like tunnelling between branches, on forces from r²SCAN", "program": "The DFT code, phono3py 4.13 and FourPhonon 1.3, with our own scripts for the force constants", "known_error": "In our test of r²SCAN near 300 K on 7 crystals with such strongly damped phonons, it was typically a factor of 1.4 from the measured value, and mostly too low."}, "notes": ["The crystal is taken as perfectly ordered, and any mixing of its elements on one kind of site, as in a solid solution, would usually lower the conductivity, and greatly if their masses differ widely.", "The conductivity is a mean over directions, for the perfect lattice as it is at 0 K, whether or not that survives to this temperature.", "The force constants were fitted to the forces in 76 randomly displaced supercells, with Born charges found by perturbation theory with r²SCAN.", "The strongest bonds set the cubic forces' share, which says little of a loosely held atom.", "The carriers' medians are weighted by the heat that each mode carries, and that of the free path needn't be the product of the other two. These medians follow whichever modes still carry the heat, so more scattering can raise them.", "The carriers' speed along a direction is only its part that way, and the figures that name no direction are of the mean.", "Branches are counted from the lowest at each wavevector.", "The phonons' mesh has 847 wavevectors, and a listed mode's share of the heat is that of all its equivalent wavevectors together. The modes nearest Γ also stand for the longer waves that the mesh misses, so their shares, and those of the lowest frequencies, depend on the mesh. The four-phonon rates are sampled at random, so the lifetime and share of a mode that is scattered mostly that way can be far off.", "Tunnelling between branches is in the conductivity, and is left out of the shares of the heat and of the medians.", "Wavevectors q are in the reciprocal axes of the conventional cell.", "The remaining notes are on the crystal's structure and ground state.", "The gap in r²SCAN is typically 20 to 30% too narrow, by our tests."], "caution": "Some of these results are doubtful; see the notes after them.", "values": {"conductivity_W_per_m_K": 1.5, "conductivity_by_axis_W_per_m_K": {"a": 1.9, "b": 1.9, "c": 0.71}, "isotopically_pure_conductivity_W_per_m_K": 1.5, "conductivity_in_100_nm_grains_W_per_m_K": 1.3, "conductivity_by_axis_within_one_100_nm_grain_W_per_m_K": {"a": 1.6, "b": 1.6, "c": 0.57}, "frequency_below_which_heat_is_carried_in_100_nm_grains_cm-1": {"50%": 69, "90%": 169}, "percent_of_heat_by_the_lowest_three_branches_in_100_nm_grains": 47, "lattice_thermal_diffusivity_mm2_per_s": 0.9, "isochoric_heat_capacity_MJ_per_m3_K": 1.66, "heat_carriers": {"median_free_path_nm": 6.6, "median_speed_km_per_s": 2.5, "median_lifetime_ps": 2.8, "percent_of_heat_capacity_that_carries_half_the_heat": 1.8}, "heat_carriers_along_the_best_direction": {"median_speed_km_per_s": 1.9, "median_lifetime_ps": 2.3, "percent_of_heat_capacity_that_carries_half_the_heat": 1.5}, "heat_carriers_along_the_worst_direction": {"median_speed_km_per_s": 1.9, "median_lifetime_ps": 5.6, "percent_of_heat_capacity_that_carries_half_the_heat": 0.21}, "frequency_below_which_heat_is_carried_cm-1": {"50%": 57, "90%": 158}, "percent_of_heat_by_frequency_cm-1": {"0 to 25": 16, "25 to 50": 29, "50 to 75": 16, "75 to 100": 14, "100 to 125": 8, "125 to 150": 5, "150 to 175": 4, "175 to 200": 2, "200 to 225": 4, "over 225": 2}, "percent_of_heat_by_branch": {"1": 15, "2": 22, "3": 18, "4": 3, "5": 3, "6": 4, "7 to 36": 35}, "modes_that_carry_the_most_heat": [{"branch": 2, "at": "q = (1/11, 0, 0)", "equivalent_wavevectors": 4, "frequency_cm-1": 21, "speed_km_per_s": 4.0, "lifetime_ps": 34, "percent_of_heat": 4.9}, {"branch": 3, "at": "q = (1/11, 0, 0)", "equivalent_wavevectors": 4, "frequency_cm-1": 26, "speed_km_per_s": 4.9, "lifetime_ps": 20, "percent_of_heat": 4.4}, {"branch": 1, "at": "q = (1/11, 0, 1/7)", "equivalent_wavevectors": 8, "frequency_cm-1": 23, "speed_km_per_s": 2.9, "lifetime_ps": 27, "percent_of_heat": 3.8}, {"branch": 2, "at": "q = (1/11, 0, 1/7)", "equivalent_wavevectors": 8, "frequency_cm-1": 25, "speed_km_per_s": 3.6, "lifetime_ps": 12, "percent_of_heat": 2.7}, {"branch": 3, "at": "q = (1/11, 1/11, 0)", "equivalent_wavevectors": 4, "frequency_cm-1": 42, "speed_km_per_s": 5.0, "lifetime_ps": 10, "percent_of_heat": 2.0}, {"branch": 3, "at": "q = (1/11, 1/11, 1/7)", "equivalent_wavevectors": 8, "frequency_cm-1": 45, "speed_km_per_s": 4.6, "lifetime_ps": 5.5, "percent_of_heat": 1.7}, {"branch": 3, "at": "q = (1/11, 0, 1/7)", "equivalent_wavevectors": 8, "frequency_cm-1": 33, "speed_km_per_s": 4.1, "lifetime_ps": 5.6, "percent_of_heat": 1.6}, {"branch": 2, "at": "q = (1/11, 1/11, 1/7)", "equivalent_wavevectors": 8, "frequency_cm-1": 28, "speed_km_per_s": 3.2, "lifetime_ps": 9.5, "percent_of_heat": 1.5}], "heat_capacity_weighted_anharmonic_linewidth_percent_of_frequency": 4.9, "cubic_forces_at_classical_thermal_displacements_percent_of_harmonic": 27, "four_phonon_percent_of_heat_carrying_phonons_scattering": 16, "tunnelling_percent_of_conductivity": 14}, "structure": {"origin_choice": 2, "cell": {"a": 5.955, "c": 8.25}, "sites": [["Rb", "2a", 0.25, 0.25, 0], ["Y", "2b", 0.25, 0.25, 0.5], ["S", "8m", 0.125, 0.875, 0.3035]], "relaxed_in": "r²SCAN", "starting_structure": "a calculated one, made by putting other elements into a structure from the Materials Project or the Crystallography Open Database and relaxing it with the learned potential PET-OMat"}, "ground_state": {"method": "r²SCAN", "program": "dft", "energy_above_hull_meV_per_atom": 12, "magnetic_order": "none"}, "notes_on_the_results": {"notes": ["The conductivity would be 17% higher without four-phonon scattering, and 1% lower in the relaxation-time approximation.", "Our own correction for the longest sound waves, which phono3py's mesh samples poorly, gives 9% of the conductivity.", "The grains' walls are taken to scatter every phonon. The conductivity in grains includes 0.21 W/(m K) of tunnelling, which was calculated again with the walls' scattering added to the modes' widths. The values by axis within one grain include tunnelling.", "Tunnelling isn't calculated again for the mean values without four-phonon scattering and with one isotope of each element, but is held at 0.21 W/(m K).", "By the fitted force constants, the lowest optical mode at Γ is 64 cm⁻¹, moving the atoms mostly perpendicular to c, with 71% of its kinetic energy on Rb, 15% on Y and 14% on S; and the lowest mode of the waves that double the cell, at Z, is 35 cm⁻¹, moving the atoms mostly perpendicular to c, with 55% of its kinetic energy on S and 44% on Y. Under 40 cm⁻¹ the fit can be off by tens of cm⁻¹, and can hide a weak instability. A mode can be low because its atoms are heavy, so these shares needn't show which atom is held most loosely.", "At 600 K its phonons are strongly damped. Heat then also shifts their frequencies, which is left out, and can change the value by a third or more.", "A separate calculation of its harmonic spectrum, by frozen waves, found no imaginary mode at its own wavevectors."]}, "run_times": {"this_property": ["Drawing of randomly displaced supercells: 1 s on 4 vCPUs (Intel Xeon).", "r²SCAN single point, 52 runs: from 5 s (36 atoms, 12 k-points) to 28 s (60 atoms, 2×2×2 k-mesh) on 16 vCPUs, summing to 8.2 min.", "r²SCAN single point, 28 runs: from 8 s to 11 s (both of those: 36 atoms, 2×2×2 k-mesh) on 4 vCPUs (AMD EPYC), summing to 4.4 min.", "r²SCAN DFPT permittivity and Born charges with their ground state (12 atoms, 64 k-points, further k-points of its own for the field's response): 15 s on 16 vCPUs (Intel Xeon).", "phono3py and FourPhonon, phonon Boltzmann transport with three-phonon scattering and randomly sampled four-phonon processes, after a fit of force constants to given forces (12 atoms, 847 three-phonon q-points): 3.5 min on 16 vCPUs (Intel Xeon).", "Together these used 3.5 vCPU-hours."]}}